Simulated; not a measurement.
{"formula": "Sc2Ni6Si", "space_group": "P-3m1", "property": "plasma frequency and Fermi velocity", "method": {"name": "r²SCAN", "program": "The DFT code and BoltzTraP2 26.3.1", "known_error": "In our tests on 28 metals, its plasma frequencies missed the measured ones by 13% in the median and were mostly too high, most of all in the magnets Fe and FeSn, at 1.7 and 2.6 times the measured."}, "notes": ["BoltzTraP2 interpolated the bands from 485 irreducible k-points. The sums over the Fermi surface are at 300 K, without spin–orbit coupling. The plasma frequency is Drude's, unscreened. All electrons are taken to have one mean free path λ, which isn't calculated. Correlations that make electrons heavier are left out."], "values": {"plasma_frequency_eV": 3.62, "rms_fermi_velocity_1e5_m_per_s": 3.67, "resistivity_times_mean_free_path_1e-16_ohm_m2": 15.0, "lowest_plasma_frequency_eV": 2.94, "highest_plasma_frequency_eV": 4.7, "resistivity_times_mean_free_path_along_best_axis_1e-16_ohm_m2": 9.53, "resistivity_times_mean_free_path_along_worst_axis_1e-16_ohm_m2": 21.2}, "structure": {"cell": {"a": 5.002, "c": 5.318}, "sites": [["Sc", "2d", "1/3", "2/3", 0.158], ["Ni", "6i", 0.1727, 0.8273, 0.679], ["Si", "1a", 0, 0, 0]], "relaxed_in": "r²SCAN", "starting_structure": "a calculated one from the Alexandria database"}, "ground_state": {"method": "r²SCAN", "program": "dft", "energy_above_hull_meV_per_atom": 45, "magnetic_order": "none"}, "notes_on_the_results": {"notes": ["The plasma frequency is 2.94 eV in the ab plane and 4.70 along c, with a root mean square of 3.62. On their own k-mesh, these sums have 0.48 states per eV and atom at the Fermi level.", "The resistivity times λ is 21.2 × 10⁻¹⁶ Ω m² in the ab plane and 9.53 along c, with a harmonic mean of 15.0.", "The remaining notes are on the crystal's structure and ground state.", "Another structure of this formula, one from Alexandria in space group C2/m, lies 8 meV per atom below the crystal."]}, "run_times": {"this_property": ["r²SCAN single point with band energies (9 atoms, 486 k-points, bands at 88 k-points): 22 s on 4 vCPUs (AMD EPYC).", "r²SCAN single point with band energies, 4 runs (9 atoms, 486 k-points): from 10 s (bands at 231 k-points) to 13 s (bands at 320 k-points) on 16 vCPUs (AMD EPYC), summing to 48 s.", "BoltzTraP2, band interpolation and Boltzmann transport, 3 runs (9 atoms, 6 bands): from 4 s (88 irreducible k-points) to 5 s (485 irreducible k-points) on 4 vCPUs (AMD EPYC), summing to 14 s.", "Together these used 15 vCPU-minutes."]}}